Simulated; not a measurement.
{"formula": "RuPS", "space_group": "P2_1/c", "property": "surface energy and band edges", "of": {"face": "(0 0 1)", "termination": "P, with S at 0.34 Å beneath it as cut"}, "method": {"name": "r²SCAN on a slab, with HSE06 for the band edges that are marked so", "program": "dft", "known_error": "In our tests on ten faces, ionisation energies were on average 0.4 eV off in HSE06 and 0.8 in r²SCAN, and up to 1.1 and 1.7 too low (MgO), and seven faces' affinities 0.3 and 0.4 eV off on average, and up to 0.9 and 1.2; the surface energy is untested."}, "notes": ["The band edges given are the crystal's own.", "The surface stress is rough: in our test on one face of a metal, it went from 0.8 to 1.9 N/m with the mesh and the thickness.", "The cut breaks 6.0 Ru–P (2.39 Å), 6.0 Ru–S (2.33 Å) and 3.0 Ru–Ru (2.85 Å) bonds per nm², for the two new faces together.", "The slab is bare and stoichiometric. A learned potential (PET-OMat) chose its cut and starting positions, from which r²SCAN relaxed it, with its middle held. A reconstruction may have been missed."], "caution": "Some of these results are doubtful; see the notes after them.", "values": {"surface_energy_J_per_m2": 1.15, "ionisation_energy_eV": 5.57, "electron_affinity_eV": 4.88, "ionisation_energy_hse06_eV": 5.93, "electron_affinity_hse06_eV": 4.69, "work_function_eV": 4.96, "gap_at_face_eV": 0.0, "tensile_surface_stress_averaged_over_directions_N_per_m": -1.6, "outer_atoms_move_out_from_slab_middle_A": {"P": -0.33}}, "structure": {"cell": {"a": 5.747, "b": 5.772, "c": 5.812, "beta": 110.7}, "sites": [["Ru", "4e", 0.226, 0.0023, 0.2073], ["P", "4e", 0.3489, 0.1216, 0.6278], ["S", "4e", 0.1646, 0.6211, 0.309]], "relaxed_in": "r²SCAN", "starting_structure": "a calculated one from the Materials Project", "slab": {"atoms": 36, "thickness_A": 16.3, "surface_cell": {"a": 5.75, "b": 5.77, "gamma": 90.0}}}, "ground_state": {"method": "r²SCAN", "program": "dft", "energy_above_hull_meV_per_atom": 92, "magnetic_order": "none"}, "notes_on_the_results": {"notes": ["The face has states of its own at the Fermi level. Moments or a larger reconstruction could open a gap and lower the energy.", "The band edges in HSE06 rest on its gap for the crystal, of 1.24 eV. In our tests on eight semiconductors of Ru or Ir, HSE06's gaps were 0.3 eV wider than measured on average, and r²SCAN's were the nearer in six.", "HSE06 was run on a mesh that is coarse for a slab with no gap, so its band edges are less sure.", "The surface stress isn't converged with thickness: a thinner slab gives -0.7 N/m.", "The remaining notes are on the crystal's structure and ground state.", "The crystal lies 92 meV per atom above another structure of this formula, one from our own calculations in space group P2_1/c too but with its atoms arranged differently.", "At its size, the gap in r²SCAN is typically 20 to 40% too narrow, by our tests, and can be under half the real one."]}, "run_times": {"this_property": ["The learned potential PET-OMat, first guess at the structure, which DFT may not use (12 atoms): 11 s on 4 vCPUs (AMD EPYC).", "The learned potential PET-OMat, screening and relaxations of candidate slabs, 3 runs (at most 128 atoms): from 33 s (1 face) to 2.6 min (14 faces) on 16 vCPUs, summing to 3.8 min.", "r²SCAN relaxation in a fixed cell, 2 runs (cell with vacuum): 3 s (24 atoms, 16 k-points, 6 steps) and 4 s (36 atoms, 49 k-points, 7 steps) on one H100 GPU.", "r²SCAN relaxation in a fixed cell (24 atoms, 49 k-points, cell with vacuum, 5 steps): 14 s on 16 vCPUs (AMD EPYC).", "r²SCAN relaxation in a fixed cell, 2 runs (16 k-points, cell with vacuum): 63 s (36 atoms, 5 steps) and 67 s (24 atoms, 7 steps) on 4 vCPUs.", "r²SCAN single point (24 atoms, 100 k-points, cell with vacuum): 21 s on 16 vCPUs (AMD EPYC).", "r²SCAN single point (12 atoms, 1,300 k-points): 4 s on one H100 GPU.", "r²SCAN single point, 4 runs: from 8 s (12 atoms, 150 k-points) to 4.0 min (36 atoms, 100 k-points, cell with vacuum) on 4 vCPUs, summing to 5.5 min.", "HSE06 single point with band energies (12 atoms, 90 k-points, bands at 5 k-points): 21 s on 16 vCPUs (AMD EPYC).", "r²SCAN single point with band energies (12 atoms, 90 k-points, bands at 1 k-point): 10 s on 4 vCPUs (AMD EPYC).", "r²SCAN single point, 2 runs (24 atoms, cell with vacuum): 18 s (9 k-points) and 23 s (16 k-points) on 4 vCPUs (AMD EPYC).", "r²SCAN single point, 4 runs: from 10 s (24 atoms, 16 k-points, cell with vacuum) to 49 s (36 atoms, 100 k-points, cell with vacuum) on 16 vCPUs (AMD EPYC), summing to 1.7 min.", "HSE06 single point, 3 runs (24 atoms, cell with vacuum): from 31 s (9 k-points) to 71 s (16 k-points) on 16 vCPUs (AMD EPYC), summing to 2.6 min.", "r²SCAN relaxation in a fixed cell, 3 runs (cell with vacuum): from 24 s (24 atoms, 16 k-points, 8 steps) to 63 s (36 atoms, 49 k-points, 8 steps) on 16 vCPUs (AMD EPYC), summing to 1.9 min.", "r²SCAN single point with band energies (36 atoms, 25 k-points, bands at 38 k-points, cell with vacuum): 37 s on 16 vCPUs (AMD EPYC).", "r²SCAN single point with band energies (12 atoms, 96 k-points, bands at 1 k-point): 7 s on 4 vCPUs (Intel Xeon 6975P-C).", "Together these used 3.7 vCPU-hours and 11 s of an H100.", "These runs were for 3 cuts of its faces together."]}}